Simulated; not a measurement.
{"formula": "Cs3RbK4Br8", "space_group": "R-3m", "property": "effective masses", "method": {"name": "r²SCAN+rVV10 without spin–orbit coupling or phonons, as the bare bands' conductivity masses, averaged over each edge's carriers at 300 K", "program": "The DFT code and BoltzTraP2 26.3.1", "known_error": "We have no test on bands as narrow as its holes', whose masses depend strongly on the functional, and whose real carriers often hop as small polarons, while in our tests the electrons' masses of 12 semiconductors were 8% off HSE06's."}, "notes": ["A carrier's mass is the harmonic mean over directions.", "The distance to the next band is the least at one k-point, among the states within 0.1 eV of the edge.", "The calculated cell is nearly 4 copies of a smaller one. That folds the bands, so the next band can be the same one, brought from another wavevector.", "The remaining notes are on the crystal's structure and ground state.", "The gap of a halide in r²SCAN+rVV10 is typically 25 to 35% too narrow, by our tests."], "values": {"electron_mass_mₑ": 0.39, "electron_density_of_states_mass_mₑ": 0.38, "effective_density_of_conduction_states_at_300_K_per_cm3": 6e+18, "distance_to_the_next_conduction_band_eV": 0.62, "hole_mass_mₑ": 3.8, "hole_masses_by_direction_mₑ": {"in the ab plane": 3.9, "along c": 3.7}, "hole_density_of_states_mass_mₑ": 5.0, "effective_density_of_valence_states_at_300_K_per_cm3": 2.8e+20, "distance_to_the_next_valence_band_eV": 0.0}, "structure": {"cell": {"a": 9.607, "c": 23.957}, "sites": [["Cs", "9d", 0.5, 0, 0.5], ["Rb", "3b", 0, 0, 0.5], ["K", "3a", 0, 0, 0], ["K", "9e", 0.5, 0, 0], ["Br", "6c", 0, 0, 0.2597], ["Br", "18h", 0.1631, 0.8369, 0.591]], "relaxed_in": "r²SCAN+rVV10", "starting_structure": "a calculated one from the Alexandria database"}, "ground_state": {"method": "r²SCAN+rVV10", "program": "dft", "energy_above_hull_meV_per_atom": 27, "magnetic_order": "none"}, "run_times": {"this_property": ["r²SCAN+rVV10 single point with band energies, 5 runs (16 atoms, 16 k-points): from 5 s (bands at 16 k-points) to 35 s (bands at 320 k-points) on 16 vCPUs, summing to 99 s.", "BoltzTraP2, band interpolation and Boltzmann transport (16 atoms, 18 bands, 204 irreducible k-points): 6 s on 4 vCPUs (AMD EPYC).", "Together these used 27 vCPU-minutes."]}}